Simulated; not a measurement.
{"formula": "Ni3Zn2Si", "space_group": "Cmmm", "property": "optical response and colour of a metal", "method": {"name": "r²SCAN", "program": "dft", "known_error": "In our tests on 21 metals, its reflectance near 633 nm missed the measured one by 4 percentage points in the median, but by 19 to 28 in copper, TiN and AuAl₂, and in an earlier test by 38 in VN."}, "notes": ["The spectrum is that of independent particles, without local fields or spin–orbit coupling. The free electrons' damping isn't calculated, but taken as 0.1 eV. The transitions between bands are smeared by 0.1 eV, and their lifetimes, which would smooth peaks and dips, are left out.", "A reflectance is a flat surface's at normal incidence, and the colour is that of its mirror reflection in daylight. They and ε are means over polarisations. The film is free-standing and has that mean ε, and the sunlight is AM1.5G. The sphere is far smaller than the wavelength, and a value for a range is a mean over photon energy.", "The lowest plasmon is taken as the first energy at which ε₁ rises through zero with an ε₂ under 2, or under 5 if that zero is sharp. The strongest peak of energy loss can lie far higher. Over 8 eV ε₁ often grazes zero, so the plasmon can be many eV wide, and another zero could have counted. Its energy hasn't been tested against measurement."], "values": {"unscreened_plasma_energy_of_free_electrons_eV": 5.98, "least_unscreened_plasma_energy_over_polarisations_eV": 5.61, "polarisation_of_plasmon_and_onset": "along c", "lowest_plasmon_eV": 17.5, "interband_onset_eV": null, "reflectance_percent": {"450 nm": 38, "550 nm": 46, "633 nm": 53, "650 nm": 54}, "permittivity_at_633_nm": {"ε1": -4.2, "ε2": 10}, "interband_ε2": {"0.5 eV": 66, "0.75 eV": 22, "1 eV": 11, "1.25 eV": 9.0, "1.5 eV": 9.3, "2 eV": 9.5, "3 eV": 8.9, "5 eV": 10}, "plasmonic_quality_−ε1/ε2_at_633_nm": 0.42, "colour_CIELAB": {"L*": 74, "a*": 3, "b*": 9, "C*": 10}, "sunlight_absorbed_by_an_opaque_piece_percent": 36, "daylight_through_a_10_nm_film_percent": 42, "width_of_hyperbolic_range_eV": 0.0, "absorption_of_a_small_sphere_in_water_um2_per_um3": {"400 to 700 nm": 25, "700 to 1350 nm": 6.9}, "mean_interband_ε2_from_800_to_2500_nm": 18}, "structure": {"cell": {"a": 3.906, "b": 11.752, "c": 5.935}, "sites": [["Ni", "4k", 0, 0, 0.2605], ["Ni", "8n", 0, 0.3259, 0.2763], ["Zn", "2b", 0.5, 0, 0], ["Zn", "2c", 0.5, 0, 0.5], ["Zn", "4i", 0, 0.1665, 0], ["Si", "4j", 0, 0.1604, 0.5]], "relaxed_in": "r²SCAN", "starting_structure": "a calculated one from the Alexandria database"}, "ground_state": {"method": "r²SCAN", "program": "dft", "energy_above_hull_meV_per_atom": 18, "magnetic_order": "none"}, "notes_on_the_results": {"notes": ["The free electrons' plasma energy is 5.98 eV (5.9 along a, 5.6 along b and 6.4 along c). The plasmon is given for light polarised along c, where the crystal conducts best. That polarisation's ε₁ first rises through zero at 2.66 eV, but with an ε₂ of 7.8 that is too damped to count as a plasmon. The lowest zero that is sharp, or has little loss, is the plasmon at 17.50 eV.", "Up to 8 eV, the mean ε₂ of the transitions between bands has a local peak of 11 at 5.2 eV. For light polarised along c, the ε₂ of the transitions between bands is already over 1 at 0.3 eV, the lowest energy that is looked at, so no onset is given. A clear window, in which it stays under 1 just above the plasmon, is looked for only where the plasmon lies under 5 eV.", "At 633 nm, by axis, ε is −2.7 + 9.7i along a, −3.2 + 11i along b and −6.7 + 9.8i along c. Depending on the polarisation, it reflects 48% along a, 51% along b and 60% along c, a contrast of 12 points.", "The absorption of a small sphere of it in water has no strong, clear peak between 0.5 and 5 eV. The sphere's plasmon needs ε₁ near −3.5 and a small ε₂.", "From 5.47 eV to 6.62 eV, ε₁ is negative for one polarisation and positive for another, and that is the widest of several such stretches. But to count as hyperbolic it has to be larger in size than ε₂ in both, and no such range is 0.05 eV wide. Within that stretch it comes nearest at 5.67 eV, where ε is −1.0 + 10i along a, −0.92 + 9.9i along b and 0.87 + 8.3i along c."]}, "run_times": {"this_property": ["r²SCAN single point with independent-particle optics (12 atoms, 432 k-points, 216-point k-mesh for the optics, 160 bands, k·p interpolation between the k-points): 2.7 min on 4 vCPUs (AMD EPYC)."]}}